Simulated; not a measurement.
{"formula": "Mg2Sn", "space_group": "Pnma", "property": "orbital make-up of the electronic states", "method": {"name": "r²SCAN, with Löwdin's projections of the states", "program": "our DFT code", "known_error": "In our tests on 61 crystals, our DFT code and VASP agreed within 0.05 eV on a centre and 1 point on a share nine times in ten, but another choice of orbitals often changes a share by 10 to 60% of itself, and typically moves a centre by 0.1 eV, or by 0.3 for an early metal's d and 0.7 for a metal's p."}, "notes": ["Our DFT code projects the states on free atoms' orbitals, made orthogonal by Löwdin's method, and our own script averages over energy, so counts and shares are approximate.", "A shell's centre is the mean energy of the middle 80% of its filled states, over all its element's atoms, and its marks are the means around their 10% and 90% points. Its count includes its share of the bonds, so a formally empty shell has one too.", "Energies are from the Fermi level, and states are counted down to −17 eV. A shell may have gaps between its marks, so its centre is a mean and needn't be a level. Weight in a distant band can pull a mark far out, and the centre too.", "Densities of states are of both spins, and are converged to about 5%, except beside narrow peaks and in dips. Those at the Fermi level are averaged over about 0.1 eV, so beside a steep edge they take in its tail.", "The rest of the states lies in shells that aren't named, such as most elements' outer s, or in no orbital, as between the atoms. Most metals' empty p shells aren't projected on, so their neighbours' counts and shares take in part of that weight.", "These states are calculated without spin–orbit coupling, which would split Sn 5p."], "values": {"filled_shells": {"Sn 5s": {"electrons_per_atom": 1.7, "centre_eV": -7.64, "lower_mark_eV": -8.9, "upper_mark_eV": -3.6}, "Sn 5p": {"electrons_per_atom": 4.4, "centre_eV": -2.44, "lower_mark_eV": -4.6, "upper_mark_eV": -0.7}}, "states_at_the_fermi_level_per_eV_per_atom": 0.21, "mean_states_per_eV_per_atom_in_ranges_from_the_fermi_level": {"−1.5 to 0 eV": 0.38, "−0.3 to 0 eV": 0.21, "0 to 0.3 eV": 0.21, "0 to 1.5 eV": 0.29}, "shares_at_the_fermi_level_percent": {"Sn 5p": 62, "Sn 5s": 2, "the rest": 36}, "states_at_the_fermi_level_per_eV_per_atom_of_its_element": {"Sn 5s": 0.012, "Sn 5p": 0.39}}, "structure": {"cell": {"a": 7.506, "b": 4.467, "c": 8.504}, "sites": [["Mg", "4c", 0.0396, 0.25, 0.1675], ["Mg", "4c", 0.1345, 0.25, 0.5554], ["Sn", "4c", 0.249, 0.25, 0.8697]], "relaxed_in": "r²SCAN", "starting_structure": "a calculated one from the Alexandria database"}, "ground_state": {"method": "r²SCAN", "program": "our DFT code", "energy_above_hull_meV_per_atom": 76, "magnetic_order": "none"}, "notes_on_the_results": {"notes": ["Within 1.5 eV of the Fermi level the density of states, per eV and atom and averaged over about 0.1 eV, is highest (0.52) at −1.35 eV. Within 1.5 eV of the Fermi level it is lowest (0.20) at −0.05 eV.", "The remaining notes are on the crystal's structure and ground state.", "The crystal lies 76 meV per atom above another structure of this formula, a measured one (COD 1537878) in space group Fm-3m."]}, "run_times": {"this_property": ["Our DFT code, r²SCAN single point with density of states (12 atoms, 160 k-points, 1,080-point k-mesh for the density of states): 33 s on 16 vCPUs (Intel Xeon)."]}}